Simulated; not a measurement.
{"title": "Si dissolved in hexagonal VN", "series": ["Guests in hexagonal VN, between the sites", "Guests in hexagonal VN, on the N site", "Guests in hexagonal VN, on the V site", "Si in conducting nitrides, between the sites", "Si in conducting nitrides, on a metal's site", "Si in conducting nitrides, on a non-metal's site"], "method": "Plane-wave PAW DFT in our DFT code, in a neutral periodic cell of the ideal crystal, of fixed size, at 0 K, with no zero-point energy or spin–orbit coupling. The learned potential PET-OMat-S 1.0 proposed starting structures, and gives none of the values. r²SCAN relaxed them with quicker settings: a 2×2×2 k-mesh, a smearing of 0.2 eV, coarser grids, larger cores for a host's late metals, and plane waves that fade out around 390 eV. r²SCAN's energies are single points at those structures, on a 6×6×6 mesh (interpolated from a coarser one) with that cutoff at 510 eV and a search for lower electronic and magnetic states, and are extrapolated from a smearing of 0.1 eV to none. PBEsol, RPBE and optB86b-vdW gave single points on the coarse mesh, with spin only where r²SCAN has moments and with those structures stretched to each one's own lattice, and take r²SCAN's correction for the mesh.", "definitions": "A solution energy is that of putting one guest atom in the crystal, and is positive where that costs energy. The guest comes from diamond-cubic Si. A removed host atom goes to a reservoir at either of two limits. Each is where the host meets that pure element (body-centred cubic V; N₂ gas) or, if that comes first, where the other element's vacancies cost nothing. Each method has its own limits, which are named as in r²SCAN. These are outer bounds, which ignore antisites, the host's other compounds and any that the guest would form. A relaxation volume is by how much the defect would swell the crystal at a fixed shape (which the bulk modulus also assumes), from the cell's pressure. The strain energy is roughly what that swelling would take off the solution energy, and hasn't been taken off. A route's highest saddle includes the making of any vacancy, and so is its activation energy in equilibrium, along its easiest direction. Routes and sites that aren't listed aren't compared, and may be lower.", "known_errors": "These solution energies haven't been checked against measurements. Interstitials' barriers in compounds haven't been checked against measurements. In compounds, activation energies were on average 51% off the measured ones, and 9 of 10 were too high. That misses our mark for the values. In tests, a final mesh 1.6 times as dense moved 9 solution energies by 0.03 eV on average (0.9% of their size, and 0.06 eV at most). Cells of twice the size moved 15 solution energies by 0.05 eV on average (1.4% of their size, and 0.19 eV at most). VASP in our DFT code's place moved 9 solution energies by 0.01 eV on average (0.3% of their size, and 0.03 eV at most).", "doubts": ["Some of these results are doubtful; see the notes after them."], "host": {"name": "hexagonal VN", "structure": "WC type", "space_group": "P-6m2 (187)", "r²SCAN lattice constants, Å": [2.728, 2.728, 2.633], "r²SCAN bulk modulus, GPa": 359, "supercell": "128 sites, at least 10.53 Å from their images", "formation energy, eV per atom": {"r²SCAN": -1.35, "PBEsol": -1.38, "RPBE": -0.97, "optB86b-vdW": -1.37}, "r²SCAN mean Bader charges, e": {"V": 1.49, "N": -1.49}, "r²SCAN chemical potentials, in eV from the pure elements'": {"V-rich": {"V": 0.0, "N": -2.71}, "N-rich": {"V": -2.71, "N": 0.0}}}, "sites": {"on the V site": {"solution energy, eV": {"against pure V": {"r²SCAN": 4.03, "PBEsol": 3.55, "RPBE": 3.67, "optB86b-vdW": 3.78}, "V-rich": {"r²SCAN": 4.03, "PBEsol": 3.55, "RPBE": 3.67, "optB86b-vdW": 3.78}, "N-rich": {"r²SCAN": 1.32, "PBEsol": 0.8, "RPBE": 1.72, "optB86b-vdW": 1.05}}, "agreement": "r²SCAN, PBEsol, RPBE and optB86b-vdW put its value against pure V from 3.55 to 4.03 eV, a spread of 12% of r²SCAN's value.", "in r²SCAN": {"guest's nearest atoms' distances, Å": {"N": [2.03, 2.03, 2.03, 2.03, 2.03, 2.03]}, "guest's Bader charge, e": 2.5, "guest's Bader volume, Å³": 5.2, "guest's moment, μB": 0.0, "relaxation volume, Å³": -0.8, "those distances in the perfect crystal, Å": {"N": [2.05, 2.05, 2.05, 2.05, 2.05, 2.05], "V": [2.63, 2.63]}, "guest's distance from the site, Å": 0.0, "largest move of a host atom, Å": 0.04, "strain energy of the fixed cell, eV": 0.0, "atoms around the guest (x y z from it, Å)": "N 1.33 -0.77 -1.32; N 1.33 -0.77 1.32; N 0.00 1.54 -1.32; N -1.34 -0.77 1.32; N -1.34 -0.77 -1.32; N 0.00 1.54 1.32; V 0.00 0.00 -2.65; V 0.00 0.00 2.65; V 2.73 0.01 0.00; V 1.36 -2.37 0.00; V -1.36 -2.37 0.00; V 1.37 2.36 0.00; V -2.73 0.01 0.00; V -1.38 2.36 0.00; N 0.00 -3.15 -1.31; N 2.73 1.58 -1.31; N 0.00 -3.15 1.31; N 2.73 1.58 1.31; N -2.73 1.58 -1.31; N -2.73 1.58 1.31"}}, "on the N site": {"solution energy, eV": {"against pure N": {"r²SCAN": 7.02, "PBEsol": 6.77, "RPBE": 5.85, "optB86b-vdW": 6.76}, "V-rich": {"r²SCAN": 4.31, "PBEsol": 4.02, "RPBE": 3.9, "optB86b-vdW": 4.02}, "N-rich": {"r²SCAN": 7.02, "PBEsol": 6.77, "RPBE": 5.85, "optB86b-vdW": 6.76}}, "agreement": "r²SCAN, PBEsol, RPBE and optB86b-vdW put its value against pure N from 5.85 to 7.02 eV, a spread of 17% of r²SCAN's value.", "in r²SCAN": {"guest's nearest atoms' distances, Å": {"V": [2.19, 2.19, 2.19, 2.19, 2.19, 2.2], "N": [2.67, 2.67, 2.75, 2.75, 2.75, 2.75, 2.75, 2.75]}, "guest's Bader charge, e": -0.23, "guest's Bader volume, Å³": 11.4, "guest's moment, μB": 0.0, "relaxation volume, Å³": 11.2, "those distances in the perfect crystal, Å": {"V": [2.05, 2.05, 2.05, 2.05, 2.05, 2.05], "N": [2.63, 2.63]}, "guest's distance from the site, Å": 0.0, "largest move of a host atom, Å": 0.14, "strain energy of the fixed cell, eV": 0.13, "atoms around the guest (x y z from it, Å)": "V 1.47 0.85 -1.39; V 0.00 -1.70 1.39; V 1.47 0.85 1.39; V 0.00 -1.70 -1.39; V -1.47 0.85 1.39; V -1.47 0.85 -1.39; N 0.00 0.00 -2.67; N 0.00 0.00 2.67; N 1.36 -2.39 0.00; N 2.75 0.02 0.00; N 1.39 2.38 0.00; N -1.39 2.38 0.00; N -1.36 -2.39 0.00; N -2.75 0.02 0.00; V 2.73 -1.58 -1.32; V 2.73 -1.58 1.32; V 0.00 3.15 -1.32; V 0.00 3.15 1.32; V -2.73 -1.58 -1.32; V -2.73 -1.58 1.32"}}, "added, as an interstitial": {"solution energy, eV": {"r²SCAN": 8.16, "PBEsol": 8.06, "RPBE": 7.79, "optB86b-vdW": 8.01}, "agreement": "r²SCAN, PBEsol, RPBE and optB86b-vdW put it from 7.79 to 8.16 eV, a spread of 5% of r²SCAN's value.", "in r²SCAN": {"form": "The guest lies off the sites, 1.57 Å from the nearest.", "guest's nearest atoms' distances, Å": {"N": [1.69, 1.69, 1.69]}, "guest's Bader charge, e": 1.82, "guest's Bader volume, Å³": 5.7, "guest's moment, μB": 0.0, "relaxation volume, Å³": 15.0, "atoms around the guest (x y z from it, Å)": "N -1.47 0.85 0.00; N 1.47 0.85 0.00; N 0.00 -1.69 0.00; V 0.00 1.70 -1.42; V 0.00 1.70 1.42; V -1.47 -0.85 -1.42; V -1.47 -0.85 1.42; V 1.48 -0.85 1.42; V 1.48 -0.85 -1.42; N -1.39 0.80 -2.66; N -1.39 0.80 2.66; N 1.39 0.80 -2.66; N 1.39 0.80 2.66; N 0.00 -1.60 -2.66; N 0.00 -1.60 2.66; N 0.00 3.17 0.00; N -2.75 -1.59 0.00; N 2.75 -1.59 0.00; V -2.76 1.59 1.34; V -2.76 1.59 -1.34; V 2.76 1.59 -1.34; V 2.76 1.59 1.34", "strain energy of the fixed cell, eV": 0.23}}}, "compared": {"V-rich": {"lowest of these sites": {"r²SCAN": "V site", "PBEsol": "V site", "RPBE": "V site", "optB86b-vdW": "V site"}, "each route's highest saddle over the guest on its lowest site, eV": {"as an interstitial": {"r²SCAN": 6.68, "PBEsol": 7.02, "RPBE": 6.4, "optB86b-vdW": 6.63}, "by V vacancies": {"r²SCAN": 6.5, "PBEsol": 7.02, "RPBE": 5.92, "optB86b-vdW": 6.76}, "by N vacancies": {"r²SCAN": 4.6, "PBEsol": 4.74, "RPBE": 4.14, "optB86b-vdW": 4.46}}, "lowest of these routes": {"r²SCAN": "by N vacancies", "PBEsol": "by N vacancies", "RPBE": "by N vacancies", "optB86b-vdW": "by N vacancies"}}, "N-rich": {"lowest of these sites": {"r²SCAN": "V site", "PBEsol": "V site", "RPBE": "V site", "optB86b-vdW": "V site"}, "each route's highest saddle over the guest on its lowest site, eV": {"as an interstitial": {"r²SCAN": 9.39, "PBEsol": 9.78, "RPBE": 8.35, "optB86b-vdW": 9.37}, "by V vacancies": {"r²SCAN": 3.79, "PBEsol": 4.26, "RPBE": 3.97, "optB86b-vdW": 4.02}, "by N vacancies": {"r²SCAN": 12.73, "PBEsol": 13.01, "RPBE": 9.98, "optB86b-vdW": 12.66}}, "lowest of these routes": {"r²SCAN": "by V vacancies", "PBEsol": "by V vacancies", "RPBE": "by V vacancies", "optB86b-vdW": "by V vacancies"}}}, "notes_on_the_results": {"doubts": ["The route by V vacancies has doubts, which its own record lists.", "The route by N vacancies has doubts, which its own record lists."]}, "run_times": ["r²SCAN relaxation of the perfect supercell, in our DFT code (128 atoms): 50 s on 16 vCPUs (AMD EPYC).", "r²SCAN single points at the full cutoff, on the fine mesh with a search for lower electronic states, and on the coarse mesh, in our DFT code, 5 runs (128 to 129 atoms): 379 to 2,300 s each on 32 vCPUs (AMD EPYC, Intel Xeon).", "single points in PBEsol, RPBE, optB86b-vdW, in our DFT code, 4 runs (128 to 129 atoms): 97 to 407 s each on 8 vCPUs (AMD EPYC, Intel Xeon).", "relaxations of a reference crystal or molecule in each functional, in our DFT code, 8 runs (1 to 8 atoms): 6 to 26 s each on 8 vCPUs (AMD EPYC).", "a search for single sites' forms with the learned potential PET-OMat-S 1.0, which only proposes structures, 2 runs (128 atoms): 78 to 80 s each on 4 vCPUs (Intel Xeon).", "r²SCAN relaxations of one site, in our DFT code, 2 runs (128 atoms): 100 to 435 s each on 8 vCPUs (AMD EPYC, Intel Xeon).", "a search for forms and paths with the learned potential PET-OMat-S 1.0, which only proposes structures (129 atoms): 1,070 s on 8 vCPUs (AMD EPYC).", "a stretch of the search for the lowest path, which is many r²SCAN relaxations and elastic bands, in our DFT code, 3 runs (129 atoms): 473 to 3,562 s each on 16 vCPUs (AMD EPYC, Intel Xeon).", "single points in HSE06, in our DFT code (129 atoms): 56 s on one H100."]}